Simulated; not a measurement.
{"formula": "Ca4RhP", "space_group": "P4/mmm", "property": "Bader charges", "method": {"name": "r²SCAN, with Bader's analysis of the density", "program": "our DFT code", "known_error": "In our tests on over 100 crystals, our DFT code's and VASP's mean charges of an element differed by 0.01 e in the median, and by about 0.3 e at most, in perchlorates, where our DFT code's match a calculation with all the electrons."}, "notes": ["A Bader charge is not an oxidation state: in a salt it's usually smaller, and in an alloy it also counts how the atoms share the space.", "Our own script averages the atoms' charges, and gives any maximum of the density on a bond between two like atoms of a non-metal or metalloid to those atoms.", "Electrons between the atoms, as in an electride, count as an atom's unless the density has a maximum there."], "caution": "The crystal's structure or ground state is in some doubt; see the notes after the results.", "structure": {"cell": {"a": 4.848, "c": 6.959}, "sites": [["Ca", "4i", 0, 0.5, 0.2442], ["Rh", "1a", 0, 0, 0], ["P", "1d", 0.5, 0.5, 0.5]], "relaxed_in": "r²SCAN", "starting_structure": "a calculated one from the Open Quantum Materials Database"}, "values": {"mean_charges_e": {"Ca": 1.27, "Rh": -2.84, "P": -2.25}, "mean_basin_volumes_Å3": {"Ca": 16.5, "Rh": 53.2, "P": 44.5}}, "ground_state": {"method": "r²SCAN", "program": "our DFT code", "energy_above_hull_meV_per_atom": 81, "magnetic_order": "ferromagnetic", "kind_of_order_is_decided_in_this_method": false}, "notes_on_the_results": {"notes": ["The remaining notes are on the crystal's structure and ground state.", "The magnetic order is undecided, since no order with opposed spins was tried. DFT often gives a metal weak moments that the real one lacks, so this one's may not be real."]}, "run_times": {"this_property": ["Our DFT code, r²SCAN single point with Bader charges (6 atoms, 500 k-points, spin-polarised): 67 s on 4 vCPUs (Intel Xeon)."]}}